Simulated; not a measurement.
{"material": "amorphous SiO₂/largely crystalline HfO₂ with an oxide layer of Al, at 10.9×10¹⁴ cations/cm²", "family": "thinner and thicker dipole layers between amorphous silica and largely crystalline hafnia", "design": {"dopant": "Al", "codopant": null, "share": 50, "cations": 12}, "added_cations_1e14_per_cm2": {"Al": 10.88}, "method": "Learned potentials made this structure. NEP89 quenched the two films, and PET-MAD relaxed them, and then, with every mass set to 25 u, melted the middle of the stack at 5000 K, held it at 3200 K for 4.5 ps, cooled it to 1400 K in 9 ps and then to 100 K, and relaxed it. r²SCAN at 500 eV (PAW, Γ point, dipole correction) then relaxed it for up to 12 steps, towards 0.12 eV/Å. Atoms tagged 0 stayed where the potentials put them, and those tagged 2 moved as one body. The undoped stacks' and crystalline oxides' values were calculated beforehand in the DFT code, with the same PAW files. A threshold shift is the vacuum step of a blank, which is the same stack with a layer of HfO₂, less this stack's. The blank's layer has as many cations as this one. What HSE06 adds to the blank is taken from a blank with eight. No cell was tested for whether bonds still join the silica to the hafnia.", "check_against_measurements": "At this dose the method failed its check. With La, Al and Y, mean shifts from the blank were 0.37 V off, where predicting no shift gives 0.29, though the three came out in the measured order. From the stack with no layer, which wasn't the check's zero, they were 0.20 V off. The measured values were interpolated or scaled from other doses, and the other elements and quantities are unchecked at this one. Measured with Al alone, in other stacks: +40 mV for each 10¹⁴/cm² (Suarez-Segovia et al., IEEE Electron Device Letters), and +0.12 V for 0.56 nm of its oxide (Zheng et al., IEEE Transactions on Electron Devices, 2022).", "limits": "There is no silicon channel, gate metal or fixed charge, and the layer was put at the interface by hand. The potentials have no explicit long-range electrostatics. PET-MAD's energies favour large dipoles more than r²SCAN's do, so it probably exaggerates differences between layers. The slab's free faces can set its gap. The melt's height is fixed by an assumed volume for each oxide, which the added thickness mostly repeats.", "note": "This is one small glass. Its step scatters from glass to glass by 0.6 to 1.2 V, depending on the layer, so only the mean of many is a prediction. A state's shares are as the DFT code divides it among the atoms, and another division would give other shares.", "zero_of_the_shifts": "The blank only adds HfO₂ to HfO₂, which should shift nothing, yet its vacuum step lies 0.41 ± 0.05 V from that of the stack with no layer, for an unknown cause. So the zero of these shifts is unsure by about that much, and those from the blank were mostly more negative than the measured ones.", "threshold_shift_of_all_cells_V": {"mean": 0.295, "standard_error": 0.088, "cells": 125, "mean_from_the_stack_with_no_layer": 0.718}, "r2SCAN": {"vacuum_step_hafnia_less_silica_eV": -2.611, "slab_gap_eV": 3.593, "highest_filled_state_shares": {"Si": 0.04, "O": 0.95, "Hf": 0.0, "Al": 0.01}, "lowest_empty_state_shares": {"Si": 0.0, "O": 0.4, "Hf": 0.6, "Al": 0.0}, "threshold_shift_V": 0.887, "largest_force_left_eV_per_angstrom": 0.11, "dopants": {"Al": {"effective_coordination_number": 4.05, "oxygen_bond_angstrom": 1.792, "share_of_its_oxygens_on_Si": 0.42, "share_of_its_oxygens_on_Hf": 0.5}}, "Si_O_Si_bridges": 41, "oxygens_on_one_Si": 14, "O_O_bonds": 0}, "structure_from_the_learned_potentials": {"cell_angstrom": [10.5, 10.5, 29.0], "elements": "Si Si O O Si O O Si O Si Si Si O O O O Si Si O O O O Si O O O O O Si O Si O O O O O Si O Si O Si O O O O O O O O O Si O Si Si Si Si O Si O O O O O Si Si O O O O O O Si O O O O O O Hf O O O O O Hf O O Hf O Hf O O Hf O O O Hf Hf O Hf Hf O O Hf O O O O Hf Hf O Hf Hf Hf O O O O Hf O O O O O O O Hf O Hf Hf O O Hf O O O O Hf Hf Hf O Hf O O O Al Al O O O O O O Al Al O Al O Al O O Al O Al Al O O O O Al Al O Al O", "tags": "100111101110010111010010101001011010100111000111111010001110000100111010112212212112222221111121121222211212222121211112221111112122212121211122111111111111111111111111111111", "positions_angstrom": [[8.688, 1.778, 11.926], [10.06, 7.42, 6.246], [2.42, 7.739, 7.384], [3.695, 8.041, 9.659], [0.93, 6.677, 14.972], [0.883, 3.502, 9.434], [7.202, 6.253, 9.798], [6.4, 3.985, 6.792], [5.705, 10.27, 10.748], [1.447, 4.276, 12.906], [7.88, 2.873, 14.755], [7.18, 6.887, 5.939], [9.618, 8.591, 7.297], [6.147, 9.346, 13.475], [2.889, 2.609, 8.308], [0.579, 9.268, 9.595], [10.359, 4.071, 10.495], [7.705, 4.756, 9.478], [6.654, 5.325, 5.849], [9.41, 7.462, 10.732], [2.307, 5.9, 5.588], [6.117, 7.909, 5.209], [4.128, 4.762, 11.51], [0.992, 3.598, 6.782], [4.229, 4.226, 9.982], [8.722, 7.001, 5.38], [1.655, 7.632, 11.272], [6.251, 1.048, 8.356], [8.091, 9.01, 7.662], [5.389, 4.52, 12.635], [3.432, 8.661, 8.234], [0.578, 4.899, 11.669], [1.371, 5.339, 14.134], [0.709, 1.144, 8.23], [7.824, 1.075, 10.772], [4.889, 4.062, 7.362], [7.904, 6.943, 11.107], [2.571, 5.163, 8.063], [4.986, 8.916, 5.834], [1.613, 0.807, 10.768], [1.475, 0.104, 9.278], [9.423, 9.354, 15.31], [0.806, 8.001, 5.342], [0.138, 6.085, 7.006], [6.625, 2.439, 6.211], [6.813, 8.068, 11.445], [9.662, 0.97, 12.888], [4.864, 2.272, 17.878], [9.647, 2.802, 11.166], [9.306, 4.902, 9.649], [3.255, 7.723, 11.165], [2.778, 10.134, 8.227], [0.228, 8.402, 10.948], [1.266, 2.675, 8.117], [3.678, 4.028, 8.428], [6.469, 0.862, 6.731], [3.959, 6.334, 11.519], [5.712, 9.135, 11.942], [7.073, 3.756, 10.566], [7.447, 4.266, 7.991], [7.717, 10.283, 6.675], [4.834, 8.659, 7.44], [3.55, 8.438, 5.147], [6.861, 0.28, 9.722], [1.484, 5.181, 6.837], [7.299, 7.582, 7.425], [2.973, 4.118, 12.383], [7.78, 9.556, 9.149], [7.75, 1.452, 15.555], [5.354, 0.035, 5.806], [4.102, 8.768, 12.076], [2.321, 7.546, 5.769], [5.99, 5.834, 18.354], [3.781, 1.925, 14.688], [3.685, 4.362, 23.802], [6.131, 7.856, 23.849], [5.161, 0.851, 20.046], [6.45, 6.104, 22.037], [7.567, 0.857, 22.317], [2.99, 5.812, 18.182], [3.73, 6.101, 21.841], [1.579, 3.677, 16.398], [2.633, 7.716, 20.181], [8.984, 9.604, 21.84], [7.568, 4.356, 22.323], [8.938, 7.857, 23.798], [3.684, 0.857, 23.792], [2.319, 7.854, 22.319], [6.126, 0.852, 23.842], [1.294, 4.367, 18.563], [7.87, 4.617, 20.119], [7.824, 0.811, 20.147], [9.214, 9.651, 19.617], [0.279, 6.098, 18.286], [8.932, 0.859, 23.794], [4.157, 9.464, 15.156], [1.413, 7.71, 18.553], [10.232, 6.104, 23.426], [9.323, 3.458, 15.099], [2.319, 4.356, 22.323], [4.984, 9.602, 23.421], [6.449, 2.607, 22.035], [1.204, 9.605, 22.039], [3.424, 2.761, 16.383], [5.112, 4.108, 19.94], [6.129, 4.352, 23.853], [10.318, 1.001, 19.527], [8.978, 2.61, 21.841], [4.981, 6.103, 23.429], [2.316, 0.856, 22.322], [3.729, 2.612, 21.843], [9.244, 6.301, 19.672], [7.57, 7.854, 22.323], [3.826, 2.473, 19.748], [1.2, 6.104, 22.032], [5.154, 7.839, 19.774], [6.956, 8.082, 15.961], [10.071, 3.343, 17.935], [9.188, 2.768, 19.67], [8.936, 4.362, 23.799], [3.732, 9.602, 21.837], [1.199, 2.605, 22.032], [2.58, 0.674, 20.099], [8.124, 10.262, 17.815], [2.619, 4.314, 20.201], [7.814, 8.001, 20.051], [1.37, 0.562, 18.168], [2.007, 6.895, 16.233], [10.231, 9.604, 23.428], [4.184, 5.99, 19.778], [0.881, 7.852, 23.849], [0.875, 0.856, 23.851], [4.981, 2.605, 23.428], [8.453, 7.213, 17.799], [0.879, 4.352, 23.849], [10.394, 4.384, 20.108], [3.688, 7.855, 23.791], [4.092, 9.567, 19.844], [10.23, 2.605, 23.426], [6.474, 7.78, 18.058], [2.314, 2.489, 18.376], [6.517, 1.01, 18.52], [6.455, 9.603, 22.029], [8.978, 6.107, 21.841], [9.911, 6.601, 15.523], [3.953, 9.439, 16.891], [6.564, 4.288, 18.978], [2.778, 9.336, 18.25], [0.242, 9.352, 18.104], [6.713, 3.99, 14.898], [10.361, 9.296, 12.2], [10.493, 1.159, 16.587], [1.082, 2.756, 13.211], [8.748, 7.76, 16.046], [10.481, 2.938, 16.247], [7.931, 5.819, 12.301], [3.697, 6.307, 16.331], [1.568, 0.151, 13.807], [3.054, 0.336, 14.729], [10.423, 7.909, 20.041], [7.745, 2.732, 13.008], [0.201, 9.412, 13.889], [7.428, 2.834, 18.444], [0.93, 1.182, 12.415], [5.288, 4.922, 14.471], [2.773, 0.539, 16.554], [5.374, 9.833, 17.984], [4.16, 4.596, 15.854], [4.892, 6.642, 14.708], [8.939, 0.305, 16.23], [7.114, 4.292, 12.202], [4.554, 7.705, 17.048], [5.566, 8.323, 14.773], [1.145, 8.007, 14.144]]}, "structure_after_r2SCAN": {"cell_angstrom": [10.5, 10.5, 29.0], "elements": "Si Si O O Si O O Si O Si Si Si O O O O Si Si O O O O Si O O O O O Si O Si O O O O O Si O Si O Si O O O O O O O O O Si O Si Si Si Si O Si O O O O O Si Si O O O O O O Si O O O O O O Hf O O O O O Hf O O Hf O Hf O O Hf O O O Hf Hf O Hf Hf O O Hf O O O O Hf Hf O Hf Hf Hf O O O O Hf O O O O O O O Hf O Hf Hf O O Hf O O O O Hf Hf Hf O Hf O O O Al Al O O O O O O Al Al O Al O Al O O Al O Al Al O O O O Al Al O Al O", "tags": "100111101110010111010010101001011010100111000111111010001110000100111010112212212112222221111121121222211212222121211112221111112122212121211122111111111111111111111111111111", "positions_angstrom": [[8.643, 1.701, 11.933], [10.06, 7.42, 6.246], [2.42, 7.739, 7.384], [3.68, 7.987, 9.644], [0.909, 6.784, 14.709], [0.892, 3.508, 9.436], [7.116, 6.167, 9.769], [6.4, 3.985, 6.792], [5.604, 10.244, 10.62], [1.424, 4.263, 12.875], [7.794, 2.899, 14.643], [7.18, 6.887, 5.939], [9.618, 8.591, 7.297], [6.15, 9.431, 13.294], [2.889, 2.609, 8.308], [0.531, 9.28, 9.48], [10.328, 3.974, 10.5], [7.666, 4.688, 9.482], [6.654, 5.325, 5.849], [9.314, 7.424, 10.613], [2.307, 5.9, 5.588], [6.117, 7.909, 5.209], [4.022, 4.726, 11.457], [0.992, 3.598, 6.782], [4.255, 4.245, 9.947], [8.722, 7.001, 5.38], [1.538, 7.658, 11.165], [6.251, 1.048, 8.356], [8.091, 9.01, 7.662], [5.308, 4.521, 12.528], [3.432, 8.661, 8.234], [0.471, 4.834, 11.69], [1.495, 5.44, 13.984], [0.709, 1.144, 8.23], [7.765, 1.004, 10.804], [4.889, 4.062, 7.362], [7.819, 6.911, 11.038], [2.571, 5.163, 8.063], [4.986, 8.916, 5.834], [1.585, 0.813, 10.73], [1.466, 0.099, 9.246], [9.35, 9.34, 15.024], [0.806, 8.001, 5.342], [0.138, 6.085, 7.006], [6.625, 2.439, 6.211], [6.688, 8.008, 11.339], [9.603, 0.947, 12.981], [4.88, 2.295, 17.486], [9.757, 2.594, 11.16], [9.254, 4.803, 9.703], [3.141, 7.699, 11.122], [2.778, 10.134, 8.227], [0.115, 8.404, 10.797], [1.266, 2.675, 8.117], [3.678, 4.028, 8.428], [6.469, 0.862, 6.731], [3.7, 6.268, 11.556], [5.629, 9.126, 11.808], [7.064, 3.651, 10.544], [7.447, 4.266, 7.991], [7.717, 10.283, 6.675], [4.834, 8.659, 7.44], [3.55, 8.438, 5.147], [6.83, 0.256, 9.69], [1.484, 5.181, 6.837], [7.299, 7.582, 7.425], [2.877, 3.943, 12.229], [7.779, 9.546, 9.15], [7.64, 1.476, 15.445], [5.354, 0.035, 5.806], [4.033, 8.728, 12.029], [2.321, 7.546, 5.769], [5.971, 5.865, 18.005], [3.83, 1.89, 14.34], [3.687, 4.371, 23.406], [6.132, 7.866, 23.454], [5.178, 0.886, 19.649], [6.452, 6.114, 21.642], [7.569, 0.866, 21.922], [2.99, 5.764, 17.788], [3.731, 6.11, 21.446], [1.588, 3.662, 16.052], [2.622, 7.679, 19.778], [8.986, 9.613, 21.445], [7.57, 4.365, 21.928], [8.94, 7.866, 23.403], [3.686, 0.866, 23.397], [2.321, 7.863, 21.924], [6.127, 0.861, 23.447], [1.286, 4.349, 18.184], [7.858, 4.632, 19.736], [7.817, 0.836, 19.753], [9.212, 9.65, 19.242], [0.288, 6.082, 17.919], [8.934, 0.868, 23.398], [4.111, 9.439, 14.854], [1.391, 7.725, 18.154], [10.234, 6.113, 23.031], [9.225, 3.508, 14.923], [2.321, 4.365, 21.928], [4.986, 9.611, 23.026], [6.451, 2.616, 21.64], [1.206, 9.614, 21.644], [3.432, 2.74, 16.019], [5.112, 4.128, 19.564], [6.131, 4.361, 23.458], [10.314, 0.992, 19.176], [8.98, 2.619, 21.446], [4.983, 6.112, 23.034], [2.317, 0.866, 21.926], [3.73, 2.622, 21.447], [9.254, 6.285, 19.282], [7.572, 7.863, 21.927], [3.848, 2.498, 19.362], [1.202, 6.113, 21.637], [5.148, 7.875, 19.453], [6.926, 8.076, 15.674], [10.11, 3.26, 17.569], [9.177, 2.764, 19.278], [8.938, 4.371, 23.404], [3.734, 9.611, 21.441], [1.2, 2.614, 21.636], [2.589, 0.696, 19.739], [8.111, 10.217, 17.475], [2.611, 4.327, 19.82], [7.791, 8.02, 19.679], [1.356, 0.579, 17.814], [1.96, 7.07, 15.992], [10.233, 9.613, 23.033], [4.17, 6.023, 19.385], [0.882, 7.861, 23.454], [0.877, 0.866, 23.455], [4.983, 2.614, 23.032], [8.447, 7.185, 17.462], [0.881, 4.362, 23.454], [10.377, 4.375, 19.728], [3.69, 7.864, 23.396], [4.111, 9.614, 19.468], [10.232, 2.614, 23.03], [6.472, 7.808, 17.756], [2.337, 2.485, 18.011], [6.531, 1.037, 18.097], [6.457, 9.612, 21.634], [8.98, 6.116, 21.445], [9.885, 6.615, 15.198], [3.915, 9.44, 16.572], [6.552, 4.315, 18.595], [2.75, 9.381, 17.921], [0.228, 9.368, 17.735], [6.646, 4.029, 14.756], [10.165, 9.352, 11.978], [10.477, 1.128, 16.203], [0.988, 2.787, 13.329], [8.707, 7.753, 15.731], [10.524, 2.894, 15.842], [7.842, 5.801, 12.254], [3.635, 6.339, 16.062], [1.531, 0.166, 13.566], [3.06, 0.322, 14.395], [10.402, 7.907, 19.655], [7.685, 2.707, 12.923], [0.103, 9.5, 13.634], [7.422, 2.869, 18.065], [0.848, 1.291, 12.315], [5.258, 4.988, 14.298], [2.764, 0.564, 16.211], [5.361, 9.859, 17.615], [4.089, 4.629, 15.578], [4.855, 6.687, 14.467], [8.907, 0.296, 15.922], [7.036, 4.264, 12.141], [4.504, 7.72, 16.792], [5.538, 8.344, 14.519], [1.079, 8.093, 13.855]]}, "run_times": ["melt and quench of 2 cells with the learned potential PET-MAD, 64 runs (174 atoms): 3,056 to 6,190 s each on 4 vCPUs (AMD EPYC).", "r²SCAN relaxation, 128 runs (174 atoms): 103 to 1,002 s each on 16 vCPUs (AMD EPYC, Intel Xeon).", "HSE06 single point, 4 runs (174 atoms): 357 to 930 s each on 16 vCPUs (AMD EPYC, Intel Xeon)."]}